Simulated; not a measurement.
{"formula": "MgRh2Cu", "space_group": "P4/mmm", "property": "plasma frequency and Fermi velocity", "method": {"name": "r²SCAN", "program": "The DFT code and BoltzTraP2 26.3.1", "known_error": "In our tests on 28 metals, its plasma frequencies missed the measured ones by 13% in the median and were mostly too high, most of all in the magnets Fe and FeSn, at 1.7 and 2.6 times the measured."}, "notes": ["BoltzTraP2 interpolated the bands from 840 irreducible k-points. The sums over the Fermi surface are at 300 K, without spin–orbit coupling. The plasma frequency is Drude's, unscreened. All electrons are taken to have one mean free path λ, which isn't calculated. Correlations that make electrons heavier are left out.", "These are the figures of the magnetic order that is given, and can change much with that order."], "caution": "The crystal's structure or ground state is in some doubt; see the notes after the results.", "structure": {"cell": {"a": 4.211, "c": 3.062}, "sites": [["Mg", "1a", 0, 0, 0], ["Rh", "2e", 0, 0.5, 0.5], ["Cu", "1c", 0.5, 0.5, 0]], "relaxed_in": "r²SCAN", "starting_structure": "a calculated one from the Alexandria database"}, "values": {"plasma_frequency_eV": 5.87, "rms_fermi_velocity_1e5_m_per_s": 5.1, "resistivity_times_mean_free_path_1e-16_ohm_m2": 8.1, "lowest_plasma_frequency_eV": 5.81, "highest_plasma_frequency_eV": 5.99, "resistivity_times_mean_free_path_along_best_axis_1e-16_ohm_m2": 7.65, "resistivity_times_mean_free_path_along_worst_axis_1e-16_ohm_m2": 8.34, "spin_polarisation_of_current_percent": 2}, "ground_state": {"method": "r²SCAN", "program": "dft", "energy_above_hull_meV_per_atom": 80, "magnetic_order": "ferromagnetic"}, "notes_on_the_results": {"notes": ["The plasma frequency is 5.81 eV in the ab plane and 5.99 along c, with a root mean square of 5.87.", "The resistivity times λ is 8.34 × 10⁻¹⁶ Ω m² in the ab plane and 7.65 along c, with a harmonic mean of 8.10.", "The mean plasma frequency is 4.20 eV for the majority spin and 4.10 eV for the minority spin, which add in squares. In these sums the two spins have 0.30 and 0.39 states per eV and atom, with root-mean-square velocities of 5.52 and 4.76 × 10⁵ m/s. With one relaxation time, the current's spin polarisation is 2%, in favour of the majority spin.", "The remaining notes are on the crystal's structure and ground state.", "DFT often gives a metal weak moments that the real one lacks, so this one's may not be real.", "The ground state leaves out spin–orbit coupling, which is strong on Rh, and can change or remove the moments, and with them the order and any gap."]}, "run_times": {"this_property": ["r²SCAN single point with band energies (4 atoms, 3,630 k-points, bands at 135 k-points, spin-polarised): 26 s on 4 vCPUs (Intel Xeon).", "r²SCAN single point with band energies, 4 runs (4 atoms, 3,630 k-points, spin-polarised): from 10 s (bands at 336 k-points) to 17 s (bands at 840 k-points) on 16 vCPUs (Intel Xeon), summing to 51 s.", "BoltzTraP2, band interpolation and Boltzmann transport, 3 runs (4 atoms, 12 bands): from 14 s (336 irreducible k-points) to 20 s (840 irreducible k-points) on 4 vCPUs (AMD EPYC), summing to 49 s.", "Together these used 19 vCPU-minutes."]}}